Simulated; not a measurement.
{"formula": "Sr4SnN4", "space_group": "P-1", "property": "spin–orbit splittings at the band edges", "method": {"name": "r²SCAN with spin–orbit coupling", "program": "dft", "known_error": "In our tests on 11 semiconductors with no atom heavier than tellurium, r²SCAN's split-off energies were typically 5% under the measured ones (in Carrier and Wei, arXiv:cond-mat/0403409), while its gaps are usually too narrow, and its spin splittings have had only one test against measurement (Sakano et al., arXiv:1205.3005)."}, "notes": ["The bands, and so the gap, were made self-consistent with spin–orbit coupling, with no atom moved.", "The crystal has an inversion, which with time reversal keeps every level twofold, so no band's spins are split.", "Coordinates of k are in the reciprocal axes of the conventional cell."], "structure": {"cell": {"a": 6.413, "b": 6.499, "c": 9.521, "alpha": 71.56, "beta": 79.43, "gamma": 67.96}, "sites": [["Sr", "2i", 0.225, 0.4287, 0.327], ["Sr", "2i", 0.2293, 0.9573, 0.1092], ["Sr", "2i", 0.2614, 0.7726, 0.5215], ["Sr", "2i", 0.273, 0.5091, 0.932], ["Sn", "2i", 0.2843, 0.1512, 0.7439], ["N", "2i", 0.0212, 0.2983, 0.8927], ["N", "2i", 0.1005, 0.1709, 0.5759], ["N", "2i", 0.4844, 0.3678, 0.6936], ["N", "2i", 0.4924, 0.8213, 0.8638]], "relaxed_in": "r²SCAN", "starting_structure": "a calculated one from the Materials Project"}, "values": {"r²SCAN_gap_without_the_coupling_eV": 1.07, "r²SCAN_gap_with_the_coupling_eV": 1.07, "valence_top_at": "zone-boundary point k = (0.5, 0.5, 0)", "conduction_bottom_at": "Γ", "valence_spin_splitting_meV": 0, "valence_spin_splitting_coefficient_α_eV_Å": 0, "conduction_spin_splitting_meV": 0, "conduction_spin_splitting_coefficient_α_eV_Å": 0}, "ground_state": {"method": "r²SCAN", "program": "dft", "energy_above_hull_meV_per_atom": 30, "magnetic_order": "none"}, "notes_on_the_results": {"notes": ["Without the coupling, neither edge is a threefold level that lies clear of the other bands, so no split-off energy is given.", "The remaining notes are on the crystal's structure and ground state.", "At its size, the gap in r²SCAN is typically 20 to 40% too narrow, by our tests, and can be under half the real one."]}, "run_times": {"this_property": ["r²SCAN+SOC single point with band energies (18 atoms, 32 k-points, with a search for the band edges over many further k-points): 32 s on 16 vCPUs (AMD EPYC)."]}}